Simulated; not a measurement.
{"formula": "Sr3Bi2O", "space_group": "Cmcm", "property": "optical response and colour of a metal", "method": {"name": "r²SCAN+rVV10", "program": "dft", "known_error": "In our tests on 21 metals, its reflectance near 633 nm missed the measured one by 4 percentage points in the median, but by 19 to 28 in copper, TiN and AuAl₂, and in an earlier test by 38 in VN."}, "notes": ["The spectrum is that of independent particles, without local fields or spin–orbit coupling. The free electrons' damping isn't calculated, but taken as 0.1 eV. The transitions between bands are smeared by 0.1 eV, and their lifetimes, which would smooth peaks and dips, are left out.", "A reflectance is a flat surface's at normal incidence, and the colour is that of its mirror reflection in daylight. They and ε are means over polarisations. The film is free-standing and has that mean ε, and the sunlight is AM1.5G. The sphere is far smaller than the wavelength, and a value for a range is a mean over photon energy. The dip is the lowest clear local minimum from 390 to 750 nm, and its place is only rough.", "The lowest plasmon is taken as the first energy at which ε₁ rises through zero with an ε₂ under 2, or under 5 if that zero is sharp. The strongest peak of energy loss can lie far higher."], "structure": {"cell": {"a": 3.886, "b": 25.667, "c": 7.347}, "sites": [["Sr", "4c", 0, 0.2049, 0.25], ["Sr", "8f", 0, 0.4056, 0.5003], ["Bi", "4c", 0, 0.002, 0.25], ["Bi", "4c", 0, 0.8188, 0.25], ["O", "4c", 0, 0.649, 0.25]], "relaxed_in": "r²SCAN+rVV10", "starting_structure": "a calculated one from the Alexandria database"}, "values": {"unscreened_plasma_energy_of_free_electrons_eV": 4.34, "least_unscreened_plasma_energy_over_polarisations_eV": 0.11, "polarisation_of_plasmon_and_onset": "along a", "lowest_plasmon_eV": 2.54, "interband_onset_eV": null, "width_of_clear_window_above_plasmon_eV": 0.24, "reflectance_percent": {"450 nm": 22, "550 nm": 39, "633 nm": 40, "650 nm": 40}, "permittivity_at_633_nm": {"ε1": 3.0, "ε2": 1.6}, "dip_in_reflectance": {"wavelength_nm": 460, "reflectance_percent": 21}, "interband_ε2": {"0.5 eV": 4.8, "0.75 eV": 1.5, "1 eV": 1.0, "1.25 eV": 0.89, "1.5 eV": 0.77, "2 eV": 1.4, "3 eV": 6.4, "5 eV": 7.0}, "colour_CIELAB": {"L*": 67, "a*": -2, "b*": 20, "C*": 21}, "sunlight_absorbed_by_an_opaque_piece_percent": 50, "daylight_through_a_10_nm_film_percent": 77, "width_of_hyperbolic_range_eV": 2.11, "absorption_of_a_small_sphere_in_water_um2_per_um3": {"400 to 700 nm": 22, "700 to 1350 nm": 12}, "mean_interband_ε2_from_800_to_2500_nm": 1.4}, "ground_state": {"method": "r²SCAN+rVV10", "program": "dft", "energy_above_hull_meV_per_atom": 42, "magnetic_order": "none"}, "notes_on_the_results": {"notes": ["The free electrons' plasma energy is 4.34 eV (6.0 along a, 0.1 along b and 4.5 along c). The plasmon is given for light polarised along a, where the crystal conducts best. With the transitions between bands, the lowest plasmon lies at 2.54 eV, where that polarisation's ε₁ rises through zero and ε₂, with the free electrons' part, is 0.96. By axis, the lowest plasmons are: 2.54 eV along a, none under 8 eV along b and 1.71 eV along c.", "Up to 8 eV, the mean ε₂ of the transitions between bands has a local peak of 7.8 at 3.3 eV. For light polarised along a, the ε₂ of the transitions between bands is already over 1 at 0.3 eV, the lowest energy that is looked at, so no onset is given. But it falls under 1 higher up. Counting only energies below 5 eV, it stays there longest from 1.48 eV, and that stretch ends at 2.78 eV. It stays under 1 from the plasmon up to 2.78 eV, which is a clear window of 0.24 eV.", "At 633 nm, by axis, ε is −4.9 + 1.3i along a, 12 + 2.5i along b and 2.3 + 1.1i along c. Depending on the polarisation, it reflects 83% along a, 30% along b and 6% along c, a contrast of 76 points by the unrounded values.", "Between 0.5 and 5 eV, a small sphere of it in water absorbs with its most prominent peak at 2.10 eV, where its cross-section for each volume is 69 μm² per μm³ and ε is −3.5 + 1.1i for the polarisation that absorbs most. The sphere's plasmon needs ε₁ near −3.5 and a small ε₂.", "From 0.3 eV, the lowest energy that is looked at, to 2.41 eV the crystal is hyperbolic: ε₁ is negative for one polarisation and positive for another, and in both larger in size than ε₂. The loss matters least at 1.02 eV, where ε is −31 + 4.5i along a, 9.2 + 0.42i along b and −14 + 3.3i along c. Its upper end is set by the negative ε₁, and just beyond it ε is −0.88 + 0.95i along a.", "The remaining notes are on the crystal's structure and ground state.", "Spin–orbit coupling takes the ground state's density of states at the Fermi level from 0.15 to 0.18 per eV per atom."]}, "run_times": {"this_property": ["r²SCAN+rVV10 single point with independent-particle optics (12 atoms, 240 k-points, 129 empty bands): 16 min on 16 vCPUs (AMD EPYC)."]}}